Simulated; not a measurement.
{"formula": "Y5Ir2Ge", "space_group": "I4/mcm", "property": "optical response and colour of a metal", "method": {"name": "r²SCAN", "program": "dft", "known_error": "In our tests on 21 metals, its reflectance near 633 nm missed the measured one by 4 percentage points in the median, but by 19 to 28 in copper, TiN and AuAl₂, and in an earlier test by 38 in VN."}, "notes": ["The spectrum is that of independent particles, without local fields or spin–orbit coupling. The free electrons' damping isn't calculated, but taken as 0.1 eV. The transitions between bands are smeared by 0.1 eV, and their lifetimes, which would smooth peaks and dips, are left out.", "A reflectance is a flat surface's at normal incidence, and the colour is that of its mirror reflection in daylight. They and ε are means over polarisations. The film is free-standing and has that mean ε, and the sunlight is AM1.5G. The sphere is far smaller than the wavelength, and a value for a range is a mean over photon energy.", "The lowest plasmon is taken as the first energy at which ε₁ rises through zero with an ε₂ under 2, or under 5 if that zero is sharp. The strongest peak of energy loss can lie far higher. Over 8 eV ε₁ often grazes zero, so the plasmon can be many eV wide, and another zero could have counted. Its energy hasn't been tested against measurement."], "structure": {"cell": {"a": 7.651, "c": 13.213}, "sites": [["Y", "4c", 0, 0, 0], ["Y", "16l", 0.1621, 0.6621, 0.1398], ["Ir", "8h", 0.3639, 0.8639, 0], ["Ge", "4a", 0, 0, 0.25]], "relaxed_in": "r²SCAN", "starting_structure": "a guess, made by putting other elements into a known structure and scaling its cell"}, "values": {"unscreened_plasma_energy_of_free_electrons_eV": 2.41, "polarisation_of_plasmon_and_onset": "none, as they are those of the mean ε", "lowest_plasmon_eV": 13.48, "interband_onset_eV": null, "reflectance_percent": {"450 nm": 48, "550 nm": 51, "633 nm": 52, "650 nm": 52}, "permittivity_at_633_nm": {"ε1": 1.7, "ε2": 20}, "interband_ε2": {"0.5 eV": 66, "0.75 eV": 43, "1 eV": 28, "1.25 eV": 23, "1.5 eV": 23, "2 eV": 19, "3 eV": 13, "5 eV": 7.1}, "colour_CIELAB": {"L*": 77, "a*": 0, "b*": 2, "C*": 2}, "sunlight_absorbed_by_an_opaque_piece_percent": 46, "daylight_through_a_10_nm_film_percent": 25, "width_of_hyperbolic_range_eV": 0.0, "absorption_of_a_small_sphere_in_water_um2_per_um3": {"400 to 700 nm": 16, "700 to 1350 nm": 5.9}, "mean_interband_ε2_from_800_to_2500_nm": 33}, "ground_state": {"method": "r²SCAN", "program": "dft", "energy_above_hull_meV_per_atom": 56, "magnetic_order": "none"}, "notes_on_the_results": {"notes": ["The mean ε₁ first rises through zero at 1.12 eV, but with an ε₂ of 24 that is too damped to count as a plasmon. The lowest zero that is sharp, or has little loss, is the plasmon at 13.48 eV.", "The mean ε₂ of the transitions between bands is already over 1 at 0.3 eV, the lowest energy that is looked at, so no onset is given. A clear window, in which it stays under 1 just above the plasmon, is looked for only where the plasmon lies under 5 eV.", "At 633 nm, depending on the polarisation, it reflects 53% across c and 50% along c, a contrast of 3 points.", "The absorption of a small sphere of it in water has no strong, clear peak between 0.5 and 5 eV, but rises to 71 μm² per μm³ by 5 eV. The sphere's plasmon needs ε₁ near −3.5 and a small ε₂.", "From 2.25 eV to 3.06 eV, ε₁ is negative for one polarisation and positive for another, and that is the widest of several such stretches. But to count as hyperbolic it has to be larger in size than ε₂ in both, and no such range is 0.05 eV wide. Within that stretch it comes nearest at 2.60 eV, where ε is −2.6 + 15i across c and 2.6 + 15i along c."]}, "run_times": {"this_property": ["r²SCAN single point with independent-particle optics (16 atoms, 200 k-points, 100-point k-mesh for the optics, 283 bands, k·p interpolation between the k-points): 1.8 min on 4 vCPUs (AMD EPYC)."]}}